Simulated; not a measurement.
{"material": "amorphous SiO₂/largely crystalline HfO₂ with an oxide layer of 75% Pm and 25% Eu", "family": "dipole layers between amorphous silica and largely crystalline hafnia", "design": {"dopant": "Eu", "codopant": "Pm", "share": 75}, "added_cations_1e14_per_cm2": {"Eu": 1.81, "Pm": 5.44}, "method": "Learned potentials made this structure. NEP89 quenched the two films, and PET-MAD relaxed them, and then, with every mass set to 25 u, melted the middle of the stack at 5000 K, held it at 3200 K for 4.5 ps, cooled it to 1400 K in 9 ps and then to 100 K, and relaxed it. r²SCAN in VASP at 420 eV (PAW, Γ point, dipole correction) then relaxed it for up to 12 steps, towards 0.12 eV/Å. Atoms tagged 0 stayed where the potentials put them, and those tagged 2 moved as one body. A threshold shift is the vacuum step of a blank, which is the same stack with a layer of HfO₂, less this stack's. The learned potential is poor for open 4f shells, so it melted Y in place of Eu, and only the DFT relaxation tells the two apart. There Eu is trivalent, with its 4f electrons held in the core, so their levels are left out of the gap. The learned potential is poor for open 4f shells, so it melted La in place of Pm, and only the DFT relaxation tells the two apart. There Pm is trivalent, with its 4f electrons held in the core, so their levels are left out of the gap. Our DFT code has no PAW file of Eu, Gd or Yb with 4f in the core, so VASP calculated these cells. The undoped ones are our DFT code's.", "check_against_measurements": "This method missed its check: for six elements, differences between mean shifts were 0.32 V off, where 0.25 was allowed and predicting no change gives 0.44. That supports a large change's direction, and not its size. The other quantities are unchecked. No measured shift was compared for Eu. No measured shift was compared for Pm.", "limits": "There is no silicon channel, gate metal or fixed charge, and the layer was put at the interface by hand. The potentials have no explicit long-range electrostatics. PET-MAD's energies favour large dipoles more than r²SCAN's do, so it probably exaggerates differences between layers. The slab's free faces can set its gap. The melt's height is fixed by an assumed volume for each oxide, which the added thickness mostly repeats.", "note": "This is one small glass. Its step scatters from glass to glass by 0.6 to 1.2 V, depending on the layer, so only the mean of many is a prediction. A state's shares are of its weight inside VASP's PAW spheres, and another division would give other shares.", "caution": "Some of these results are doubtful; see the notes after them.", "zero_of_the_shifts": "The blank only adds HfO₂ to HfO₂, which should shift nothing, yet its vacuum step lies 0.26 ± 0.05 V from that of the stack with no layer, for an unknown cause. So the zero of these shifts is unsure by about that much, and those from the blank were mostly more negative than the measured ones.", "threshold_shift_of_all_cells_V": {"mean": -0.5, "standard_error": 0.063, "cells": 128, "mean_from_the_stack_with_no_layer": -0.236}, "r2SCAN": {"vacuum_step_hafnia_less_silica_eV": -1.421, "slab_gap_eV": 4.177, "highest_filled_state_shares": {"O": 0.91, "Si": 0.0, "Hf": 0.03, "Eu": 0.04, "Pm": 0.02}, "lowest_empty_state_shares": {"O": 0.13, "Si": 0.0, "Hf": 0.79, "Eu": 0.01, "Pm": 0.07}, "threshold_shift_V": 0.126, "largest_force_left_eV_per_angstrom": 0.349, "dopants": {"Eu": {"effective_coordination_number": 7.21, "oxygen_bond_angstrom": 2.431, "share_of_its_oxygens_on_Si": 0.21, "share_of_its_oxygens_on_Hf": 0.79}, "Pm": {"effective_coordination_number": 5.06, "oxygen_bond_angstrom": 2.335, "share_of_its_oxygens_on_Si": 0.5, "share_of_its_oxygens_on_Hf": 0.61}}, "Si_O_Si_bridges": 41, "oxygens_on_one_Si": 14, "O_O_bonds": 0}, "structure_from_the_learned_potentials": {"cell_angstrom": [10.5, 10.5, 29.0], "elements": "O O Si O O O O Si O O O Si O O O Si O Si Si O O O O O O O Si O Si Si O O O Si O O Si O Si O Si O O O O Si O O Si O Si O O O O Si O O Si O O Si Si O O Si Si O Si Si O O O O Hf O O O O O O O O O Hf Hf O Hf Hf O O Hf O Hf O O O Hf O Hf Hf O O O O O O Hf Hf O O O Hf Hf O O Hf O Hf O O Hf O O O Hf O O O O Hf Hf O Hf O O O Hf O O O O Hf Hf O O Eu O Pm O O O Eu Pm O Pm Pm O Pm O O O Pm O", "tags": "10001001100001100100101100100110101011111001100111110011100001001111001122121112221222121112211211212121222122111212121122221221111222112111212111111111111111111111", "positions_angstrom": [[6.355, 9.121, 9.722], [10.329, 9.98, 5.267], [3.38, 1.358, 5.97], [6.757, 5.049, 8.164], [8.346, 5.683, 12.001], [6.169, 8.656, 5.467], [4.841, 9.188, 7.649], [2.281, 7.274, 13.018], [2.939, 1.557, 15.438], [3.032, 5.545, 5.042], [8.821, 7.913, 5.343], [7.364, 7.682, 6.01], [7.902, 3.769, 6.195], [7.967, 7.322, 10.151], [8.095, 3.147, 12.754], [0.332, 0.782, 6.086], [10.494, 8.426, 7.375], [4.346, 2.035, 8.895], [10.331, 9.633, 8.465], [9.469, 2.91, 8.191], [9.541, 3.833, 10.69], [4.723, 3.605, 8.791], [5.0, 5.626, 10.307], [5.499, 0.923, 9.032], [10.488, 4.592, 6.487], [1.016, 7.548, 5.076], [10.395, 3.466, 9.412], [3.54, 8.05, 5.704], [9.413, 3.357, 6.631], [4.049, 5.281, 11.603], [0.109, 1.897, 15.061], [0.295, 0.471, 7.689], [1.056, 2.482, 9.956], [10.304, 8.426, 5.745], [3.56, 6.683, 12.202], [1.853, 0.997, 5.65], [0.326, 8.882, 11.445], [2.685, 8.687, 13.688], [7.321, 7.439, 14.557], [4.809, 4.457, 12.747], [2.306, 2.819, 10.935], [9.912, 2.078, 5.763], [6.963, 6.157, 5.707], [6.919, 3.913, 10.5], [0.739, 4.772, 8.935], [3.625, 4.202, 5.808], [1.872, 6.428, 7.208], [1.238, 7.603, 11.792], [7.657, 8.488, 9.06], [3.87, 9.68, 10.231], [5.88, 4.571, 9.441], [5.913, 7.226, 15.385], [3.558, 1.579, 7.577], [3.666, 2.724, 5.119], [2.057, 2.161, 12.389], [5.034, 9.832, 9.146], [0.558, 9.269, 9.871], [4.324, 0.111, 5.503], [2.386, 6.914, 5.724], [5.187, 4.408, 6.176], [7.48, 7.823, 7.61], [8.171, 7.27, 11.759], [4.714, 9.126, 6.048], [2.556, 3.998, 7.032], [9.329, 8.425, 11.965], [8.198, 4.138, 11.498], [4.52, 1.166, 15.184], [3.511, 1.931, 10.302], [6.7, 4.818, 6.553], [1.29, 4.928, 7.443], [7.124, 7.738, 12.944], [8.762, 9.668, 8.906], [6.41, 5.747, 23.894], [1.16, 8.501, 22.133], [9.635, 8.556, 16.998], [1.152, 5.773, 21.942], [2.037, 5.392, 17.89], [6.357, 1.512, 18.964], [4.638, 10.096, 15.485], [4.664, 8.503, 22.121], [4.662, 0.528, 21.936], [6.41, 0.497, 23.889], [6.584, 4.67, 16.212], [2.908, 5.748, 23.888], [9.913, 9.621, 22.431], [8.158, 1.784, 23.526], [3.014, 4.433, 20.314], [8.159, 7.033, 23.523], [1.798, 6.241, 16.114], [5.366, 2.174, 16.188], [10.341, 6.816, 16.264], [4.66, 1.786, 23.52], [4.659, 3.252, 22.131], [4.57, 0.392, 19.761], [6.47, 5.126, 20.228], [9.91, 8.186, 23.958], [1.688, 6.11, 14.02], [8.165, 0.217, 19.69], [6.408, 8.188, 23.945], [4.528, 5.739, 19.765], [4.66, 7.038, 23.515], [8.323, 6.821, 17.86], [6.408, 2.938, 23.955], [6.359, 9.771, 20.266], [1.156, 3.249, 22.13], [9.907, 5.744, 23.894], [8.166, 8.498, 22.133], [8.809, 5.4, 16.459], [9.905, 4.368, 22.423], [9.906, 2.936, 23.951], [3.249, 1.83, 19.594], [0.902, 3.292, 18.758], [8.394, 5.682, 19.689], [2.906, 4.369, 22.423], [10.023, 9.78, 20.295], [2.913, 8.187, 23.944], [1.267, 8.303, 19.848], [9.913, 0.495, 23.902], [10.131, 2.386, 17.166], [2.68, 6.936, 19.916], [2.907, 2.937, 23.95], [2.913, 9.62, 22.419], [8.165, 0.522, 21.945], [4.661, 5.773, 21.938], [10.348, 6.822, 19.657], [1.158, 1.784, 23.522], [2.914, 0.496, 23.887], [4.121, 10.077, 18.031], [8.177, 2.223, 16.451], [5.166, 6.963, 18.238], [6.74, 2.978, 17.595], [6.41, 4.369, 22.425], [8.156, 3.244, 22.131], [1.157, 7.035, 23.522], [9.823, 4.473, 20.374], [9.362, 1.62, 18.977], [8.157, 5.772, 21.941], [1.192, 5.168, 19.704], [4.887, 4.382, 18.163], [2.714, 9.774, 20.322], [1.155, 0.526, 21.941], [3.217, 7.514, 16.352], [6.416, 9.621, 22.42], [4.897, 5.853, 16.57], [2.73, 4.377, 11.121], [3.353, 4.744, 15.738], [2.387, 9.841, 16.441], [0.669, 10.182, 12.346], [1.66, 3.371, 14.278], [0.963, 8.785, 17.95], [0.161, 9.6, 15.618], [8.169, 6.071, 14.693], [1.045, 1.259, 19.803], [5.967, 9.015, 17.15], [8.214, 9.652, 17.997], [9.619, 0.215, 14.055], [6.276, 3.468, 14.061], [10.497, 4.227, 16.227], [3.264, 10.442, 12.257], [1.209, 1.091, 17.529], [8.065, 8.688, 15.346], [4.926, 1.493, 13.653], [2.999, 3.035, 17.676], [8.315, 4.244, 18.193]]}, "structure_after_r2SCAN": {"cell_angstrom": [10.5, 10.5, 29.0], "elements": "O O Si O O O O Si O O O Si O O O Si O Si Si O O O O O O O Si O Si Si O O O Si O O Si O Si O Si O O O O Si O O Si O Si O O O O Si O O Si O O Si Si O O Si Si O Si Si O O O O Hf O O O O O O O O O Hf Hf O Hf Hf O O Hf O Hf O O O Hf O Hf Hf O O O O O O Hf Hf O O O Hf Hf O O Hf O Hf O O Hf O O O Hf O O O O Hf Hf O Hf O O O Hf O O O O Hf Hf O O Eu O Pm O O O Eu Pm O Pm Pm O Pm O O O Pm O", "tags": "10001001100001100100101100100110101011111001100111110011100001001111001122121112221222121112211211212121222122111212121122221221111222112111212111111111111111111111", "positions_angstrom": [[6.381, 9.085, 9.729], [10.329, 9.98, 5.267], [3.38, 1.358, 5.97], [6.757, 5.049, 8.164], [8.517, 5.492, 11.81], [6.169, 8.656, 5.467], [4.841, 9.188, 7.649], [2.364, 7.201, 12.946], [2.846, 0.807, 14.946], [3.032, 5.545, 5.042], [8.821, 7.913, 5.343], [7.364, 7.682, 6.01], [7.902, 3.769, 6.195], [8.072, 7.288, 10.073], [8.076, 2.988, 12.709], [0.332, 0.782, 6.086], [10.494, 8.426, 7.375], [4.407, 2.01, 8.869], [10.331, 9.633, 8.465], [9.469, 2.91, 8.191], [9.635, 3.515, 10.723], [4.723, 3.605, 8.791], [5.138, 5.538, 10.42], [5.574, 0.9, 8.95], [10.488, 4.592, 6.487], [1.016, 7.548, 5.076], [10.464, 3.399, 9.391], [3.54, 8.05, 5.704], [9.413, 3.357, 6.631], [4.212, 5.11, 11.724], [-0.527, 1.145, 14.841], [0.295, 0.471, 7.689], [1.237, 2.498, 9.806], [10.304, 8.426, 5.745], [3.707, 6.464, 12.429], [1.853, 0.997, 5.65], [0.486, 8.78, 11.365], [2.752, 8.589, 13.704], [7.164, 7.031, 14.366], [5.048, 4.248, 12.781], [2.42, 2.747, 10.888], [9.912, 2.078, 5.763], [6.963, 6.157, 5.707], [7.018, 3.749, 10.382], [0.707, 4.78, 8.935], [3.625, 4.202, 5.808], [1.872, 6.428, 7.208], [1.644, 7.693, 11.55], [7.682, 8.477, 9.05], [3.913, 9.667, 10.209], [5.933, 4.508, 9.45], [5.718, 6.834, 15.119], [3.558, 1.579, 7.577], [3.666, 2.724, 5.119], [2.074, 1.965, 12.25], [5.078, 9.821, 9.136], [0.598, 9.292, 9.835], [4.324, 0.111, 5.503], [2.386, 6.914, 5.724], [5.187, 4.408, 6.176], [7.48, 7.823, 7.61], [8.314, 7.062, 11.641], [4.714, 9.126, 6.048], [2.556, 3.998, 7.032], [9.57, 8.109, 11.933], [8.254, 3.925, 11.44], [4.501, 0.671, 14.985], [3.642, 1.853, 10.304], [6.7, 4.818, 6.553], [1.29, 4.928, 7.443], [7.232, 7.546, 12.792], [8.77, 9.675, 8.916], [6.175, 5.364, 23.537], [0.925, 8.118, 21.776], [9.534, 7.972, 16.926], [0.916, 5.39, 21.585], [1.858, 4.926, 17.574], [6.193, 1.078, 18.679], [4.87, 9.676, 15.386], [4.429, 8.12, 21.765], [4.427, 0.145, 21.58], [6.175, 0.114, 23.532], [6.306, 4.305, 15.933], [2.672, 5.365, 23.531], [9.677, 9.238, 22.074], [7.923, 1.401, 23.169], [2.766, 3.987, 19.967], [7.924, 6.65, 23.167], [1.467, 5.549, 15.658], [5.02, 1.83, 16.026], [10.11, 6.209, 16.196], [4.425, 1.403, 23.163], [4.423, 2.868, 21.774], [4.368, -0.102, 19.379], [6.213, 4.642, 19.866], [9.674, 7.803, 23.601], [1.393, 6.194, 13.753], [7.922, -0.214, 19.373], [6.172, 7.805, 23.588], [4.26, 5.284, 19.394], [4.424, 6.655, 23.158], [7.993, 6.361, 17.558], [6.172, 2.555, 23.598], [6.154, 9.31, 19.927], [0.92, 2.866, 21.774], [9.672, 5.361, 23.537], [7.931, 8.115, 21.776], [8.535, 4.884, 16.179], [9.67, 3.985, 22.067], [9.671, 2.553, 23.594], [3.085, 1.326, 19.07], [0.626, 2.858, 18.444], [8.121, 5.279, 19.366], [2.671, 3.986, 22.067], [9.763, 9.343, 19.994], [2.678, 7.804, 23.588], [1.088, 7.83, 19.601], [9.678, 0.112, 23.546], [9.782, 1.953, 16.809], [2.505, 6.501, 19.582], [2.672, 2.554, 23.594], [2.678, 9.237, 22.063], [7.93, 0.139, 21.589], [4.426, 5.39, 21.581], [10.149, 6.442, 19.173], [0.923, 1.401, 23.166], [2.679, 0.113, 23.53], [4.022, 9.382, 17.774], [7.789, 2.126, 16.098], [4.933, 6.448, 17.841], [6.36, 2.676, 17.406], [6.175, 3.986, 22.068], [7.921, 2.861, 21.774], [0.922, 6.652, 23.165], [9.582, 4.133, 20.04], [9.147, 1.098, 18.543], [7.922, 5.389, 21.585], [0.953, 4.703, 19.331], [4.589, 3.928, 17.802], [2.512, 9.349, 20.001], [0.92, 0.143, 21.585], [2.959, 6.808, 15.947], [6.181, 9.238, 22.063], [4.564, 5.428, 16.168], [2.895, 4.264, 11.17], [2.874, 4.072, 15.317], [2.35, 9.181, 16.029], [0.673, 10.018, 12.378], [1.243, 2.325, 14.235], [0.797, 8.599, 17.816], [0.066, 8.81, 15.416], [7.975, 5.641, 14.45], [0.87, 0.674, 19.3], [5.944, 8.405, 16.976], [8.037, 9.129, 17.765], [9.393, -0.756, 13.892], [6.306, 2.94, 13.98], [10.316, 3.708, 15.782], [3.218, 10.346, 12.17], [1.036, 0.889, 16.933], [7.93, 8.207, 15.239], [5.008, 1.022, 13.473], [2.674, 2.675, 17.342], [8.08, 3.815, 17.942]]}, "notes_on_the_results": {"known_limit": "Where our DFT code holds a lanthanide's 4f shell in the core, it uses pslibrary's PAW files with an added f projector. That projector was set by agreement with VASP, so a repeat in VASP isn't wholly independent. "}, "run_times": ["melt and quench of 2 cells with the learned potential PET-MAD, 64 runs (164 atoms): 1,916 to 7,999 s each on 4 vCPUs (AMD EPYC, Intel Xeon).", "r²SCAN relaxation in VASP, 128 runs (164 atoms): 861 to 7,116 s each on 16 vCPUs (AMD EPYC, Intel Xeon).", "HSE06 single point in VASP, 4 runs (164 atoms): 1,146 to 2,007 s each on 16 vCPUs (AMD EPYC)."]}